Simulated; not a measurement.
{"formula": "LaTc4Ge2", "space_group": "Cmmm", "property": "electric field gradients and quadrupole couplings", "method": {"name": "r²SCAN", "program": "dft", "known_error": "In our tests on 74 crystals, 83 quadrupole couplings of various elements lay typically 10% from the measured ones, and within 25% four times in five, though small ones can be far off."}, "notes": ["The gradients are for atoms at rest. Vzz is the tensor's principal value of largest size. A coupling is the size of eQVzz/h, for the isotope's tabulated quadrupole moment Q (Stone, IAEA, INDC(NDS)-0833, 2021). A site's number counts its element's sites in the structure's order."], "structure": {"cell": {"a": 4.191, "b": 14.357, "c": 4.164}, "sites": [["La", "2a", 0, 0, 0], ["Tc", "4i", 0, 0.2995, 0], ["Tc", "4j", 0, 0.1989, 0.5], ["Ge", "4j", 0, 0.4086, 0.5]], "relaxed_in": "r²SCAN", "starting_structure": "a calculated one from the Open Quantum Materials Database"}, "values": {"sites": {"La": {"Vzz_1e21_V_per_m2": -6.59, "asymmetry": 0.04, "Vzz_axis": "along b", "isotope": "139La", "quadrupole_coupling_size_MHz": 32.8, "highest_NQR_line_MHz": 7.04}, "Tc1": {"Vzz_1e21_V_per_m2": -2.5, "asymmetry": 0.08, "isotope": "99Tc", "quadrupole_coupling_size_MHz": 7.8, "highest_NQR_line_MHz": 1.3}, "Tc2": {"Vzz_1e21_V_per_m2": -3.99, "asymmetry": 0.1, "isotope": "99Tc", "quadrupole_coupling_size_MHz": 12.4, "highest_NQR_line_MHz": 2.07}, "Ge": {"Vzz_1e21_V_per_m2": 7.34, "asymmetry": 0.06, "isotope": "73Ge", "quadrupole_coupling_size_MHz": 34.8, "highest_NQR_line_MHz": 5.79}}}, "ground_state": {"method": "r²SCAN", "program": "dft", "energy_above_hull_meV_per_atom": 0, "magnetic_order": "none"}, "notes_on_the_results": {"notes": ["At Tc1, Tc2 and Ge, a coarser mesh of k-points may change the gradient by up to a quarter, or by 0.04 × 10²¹ V/m² where it is small."]}, "run_times": {"this_property": ["r²SCAN single point with electric field gradients, 2 runs (7 atoms): 21 s (1,500 k-points) and 36 s (3,234 k-points) on 16 vCPUs (Intel Xeon)."]}}